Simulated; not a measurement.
{"formula": "Sr3MnFeO7", "space_group": "I4mm", "property": "refractive index and optical absorption", "method": {"name": "r²SCAN+U by independent particles, moved to HSE06's gap, without excitons, local fields, phonons or spin–orbit coupling", "program": "dft", "known_error": "We have no test on magnets, and in our tests on 54 other crystals with direct gaps over 1.2 eV, it missed the refractive index measured below the gap by 3% on average."}, "notes": ["HSE06 can hold up moments and open a false gap in a compound that is really a metal, as many with one d electron or a mixed valence are.", "The onsets share the error of HSE06's gap. In our tests on 44 magnetic insulators of 3d metals, HSE06 missed the measured gap, mostly an edge of absorption, by 0.7 eV on average, and was usually too wide.", "The remaining notes are on the crystal's structure and ground state.", "In our tests on oxides, the gap in r²SCAN with a U missed measured ones by 0.5 eV on average, and was about as often too wide as too narrow.", "r²SCAN+U can choose the wrong magnetic order, or give one to a crystal that really has none."], "caution": "Some of these results are doubtful; see the notes after them.", "values": {"refractive_index_at_long_wavelengths": 3.48, "electronic_permittivity": 12.1, "refractive_index_at_589_nm": 2.28, "refractive_index_at_589_nm_by_polarisation": {"across c": 1.91, "along c": 2.92}, "birefringence_at_long_wavelengths": 1.2, "birefringence_at_589_nm": 1.012, "abbe_number": null, "onset_of_direct_absorption_at_1_per_μm_eV": 0.84, "onset_above_band_gap_eV": 0.05, "onset_of_direct_absorption_at_10_per_μm_eV": 0.9, "direct_absorption_at_589_nm_per_μm": 15, "efficiency_of_an_ideal_solar_cell_0.5_μm_thick_by_direct_absorption_percent": 25.0}, "structure": {"cell": {"a": 3.823, "c": 20.119}, "sites": [["Sr", "2a", 0, 0, 0], ["Sr", "2a", 0, 0, 0.1827], ["Sr", "2a", 0, 0, 0.3665], ["Mn", "2a", 0, 0, 0.586], ["Fe", "2a", 0, 0, 0.7792], ["O", "2a", 0, 0, 0.4915], ["O", "2a", 0, 0, 0.6823], ["O", "2a", 0, 0, 0.8759], ["O", "4b", 0, 0.5, 0.0873], ["O", "4b", 0, 0.5, 0.2788]], "relaxed_in": "r²SCAN+U (U = 1.7 eV on Mn and 2.5 eV on Fe)", "starting_structure": "a calculated one from the Materials Project"}, "ground_state": {"method": "r²SCAN+U", "program": "dft", "energy_above_hull_meV_per_atom": 12, "magnetic_order": "ferrimagnetic"}, "notes_on_the_results": {"notes": ["Every transition is moved up by 0.53 eV, which makes the least direct gap 0.80 eV, as in HSE06. That is also its band gap, to within 0.02 eV.", "The transition across r²SCAN+U's least direct gap is weak: its Kane energy 2|p|²/m is 0.63 eV, as a mean over polarisations (0.94 across c and 0.00 along c). The first transition at that point whose mean Kane energy is 1 eV or more lies 0.24 eV higher. But absorption is strong just above that gap, so the transition across the least direct gap doesn't describe the edge.", "Some polarisation reaches 1 per μm at 0.81 eV, and at 0.90 eV all of them do, a spread of 0.09 eV. By axis, it is first reached at 0.83 eV across c and 0.90 eV along c.", "Up to 8 eV, the mean ε₂, smoothed by 0.1 eV, has peaks of 24 at 1.0 eV, 6.3 at 3.1 eV and 4.7 at 4.8 eV.", "Light of 589 nm lies above the direct gap, so the index there is the real part of a complex one, which we haven't tested and which can change fast with the wavelength. The mean index rises by 0.2084 from 656 to 486 nm, for an Abbe number of 6.2, which doesn't count, since the crystal absorbs at or near those wavelengths.", "Sunlight (AM1.5G) offers 54.8 mA/cm² above the band gap of 0.79 eV, of which a film 500 nm thick on a mirror, with no reflection at its front, absorbs 53.2. With only the radiative loss of a perfect absorber with that gap, a film's efficiency would be 25.0%. That is as uncertain as the absorption near the edge.", "The shift exceeds the gap that it corrects, so the strength of the absorption near the edge is uncertain. Where that absorption is strong, the index is uncertain too, even at long wavelengths. In a magnet one shift for all transitions is crude, and those within an ion's own shell, which colour many such crystals, are missing. Its magnetic order, with its orbitals, has less symmetry than the given structure, and so adds to any difference between polarisations. Domains, or warmth, would average that part out.", "The order of its spins splits polarisations that the given structure makes alike, so the spread of the onsets is unsure, and the birefringence may owe something to that order.", "The remaining notes are on the crystal's structure and ground state.", "In its magnetic order, a distortion shifts atoms by up to 0.03 Å, which is averaged out in the structure that is given."]}, "run_times": {"this_property": ["HSE06 single point with band energies, 3 runs (24 atoms, 24 k-points, bands at 5 k-points, spin-polarised): 69 to 89 s each on 16 vCPUs (AMD EPYC), summing to 4.0 min.", "PBEsol+U single point, 6 runs (24 atoms, 12 k-points, spin-polarised): 17 to 24 s each on 4 vCPUs, summing to 2.1 min.", "PBEsol+U search for the lowest filling of the orbitals (24 atoms, 12 k-points, spin-polarised, light settings): 23 s on 4 vCPUs (AMD EPYC).", "r²SCAN+U single point with independent-particle optics (24 atoms, 140 k-points, 224 bands, k·p interpolation between the k-points, spin-polarised): 1.8 min on 16 vCPUs (AMD EPYC).", "r²SCAN+U single point with independent-particle optics (24 atoms, 140 k-points, 1 k-point for the optics, 78 empty bands, spin-polarised): 1.9 min on 16 vCPUs (AMD EPYC).", "Together these used 2.2 vCPU-hours."]}}